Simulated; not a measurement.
{"formula": "Ca3(PO4)2", "space_group": "P2_1/c", "property": "orbital make-up of the electronic states", "method": {"name": "r²SCAN, with Löwdin's projections of the states", "program": "our DFT code", "known_error": "In our tests on 61 crystals, our DFT code and VASP agreed within 0.05 eV on a centre and 1 point on a share nine times in ten, but another choice of orbitals often changes a share by 10 to 60% of itself, and typically moves a centre by 0.1 eV, or by 0.3 for an early metal's d and 0.7 for a metal's p."}, "notes": ["Our DFT code projects the states on free atoms' orbitals, made orthogonal by Löwdin's method, and our own script averages over energy, so counts and shares are approximate.", "A shell's centre is the mean energy of the middle 80% of its filled states, over all its element's atoms, and its marks are the means around their 10% and 90% points. Its count includes its share of the bonds, so a formally empty shell has one too.", "What a shell has below the lowest energy that is counted, as in the 2s bands of N, O and F, is left out, so its count can be short.", "Energies are from the valence-band top, and states are counted down to −12 eV. A shell may have gaps between its marks, so its centre is a mean and needn't be a level. Weight in a distant band can pull a mark far out, and the centre too.", "The shares of the highest filled and the lowest empty state are means over any states that are degenerate with them. Those within 0.3 eV can differ, since a flatter band nearby can outweigh that state.", "The empty d shell of Ca is projected on for the shares, and not for the counts.", "The d shell of Ca is wide enough to take in part of the neighbours' states, so its weight in the filled states can be too high.", "The remaining notes are on the crystal's structure and ground state.", "The gap in r²SCAN is typically 20 to 30% too narrow, by our tests."], "caution": "Some of these results are doubtful; see the notes after them.", "values": {"filled_shells": {"P 3p": {"electrons_per_atom": 1.0, "centre_eV": -4.5, "lower_mark_eV": -4.9, "upper_mark_eV": -2.9}, "O 2p": {"electrons_per_atom": 5.2, "centre_eV": -2.21, "lower_mark_eV": -5.2, "upper_mark_eV": -0.3}}, "shares_within_0.3_eV_of_the_valence_band_top_percent": {"O 2p": 97, "Ca 3d": 2, "the rest": 1}, "shares_within_0.3_eV_of_the_conduction_band_bottom_percent": {"Ca 3d": 10, "O 2p": 2, "the rest": 88}, "shares_of_the_highest_filled_state_percent": {"O 2p": 98, "Ca 3d": 1, "the rest": 1}, "shares_of_the_lowest_empty_state_percent": {"Ca 3d": 9, "the rest": 91}}, "structure": {"cell": {"a": 5.448, "b": 9.388, "c": 9.573, "beta": 123.76}, "sites": [["Ca", "2a", 0, 0, 0], ["Ca", "4e", 0.0655, 0.1449, 0.6356], ["P", "4e", 0.3161, 0.6928, 0.2926], ["O", "4e", 0.1614, 0.5909, 0.1404], ["O", "4e", 0.2012, 0.6531, 0.7373], ["O", "4e", 0.2378, 0.649, 0.4188], ["O", "4e", 0.35, 0.1848, 0.1273]], "relaxed_in": "r²SCAN", "starting_structure": "a guess, made by putting other elements into another crystal's structure, and relaxing or resizing it with learned potentials"}, "ground_state": {"method": "r²SCAN", "program": "our DFT code", "energy_above_hull_meV_per_atom": 56, "magnetic_order": "none"}, "notes_on_the_results": {"notes": ["The rest of the states lies in shells that aren't named, such as most elements' outer s, or in no orbital, as between the atoms. At the conduction-band bottom it is so large that the named shells are a poor description. Most metals' empty p shells aren't projected on, so their neighbours' counts and shares take in part of that weight.", "The remaining notes are on the crystal's structure and ground state.", "The crystal lies 56 meV per atom above another structure of this formula, one from the Materials Project in space group R3.", "Another structure of this formula, a measured one (COD 9005865) in space group R-3m, lies 41 meV per atom below the crystal."]}, "run_times": {"this_property": ["Our DFT code, r²SCAN single point with density of states, 2 runs (26 atoms, 60 k-points, 420-point k-mesh for the density of states): 42 to 45 s each on 16 vCPUs (AMD EPYC).", "Of these, the runs added for the analysis of the shells (methods run: r²SCAN) used 12 vCPU-minutes.", "Of these, the runs added for the analysis of the band edges (methods run: r²SCAN) used 11 vCPU-minutes.", "A calculation may also rest on runs that weren't added for it."]}}